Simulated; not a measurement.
{"formula": "Fe3GaN", "space_group": "R-3m", "property": "optical response and colour of a metal", "method": {"name": "r²SCAN", "program": "dft", "known_error": "In our tests on 21 metals, its reflectance near 633 nm missed the measured one by 4 percentage points in the median, but by 19 to 28 in copper, TiN and AuAl₂, and in an earlier test by 38 in VN."}, "notes": ["The spectrum is that of independent particles, without local fields or spin–orbit coupling. The free electrons' damping isn't calculated, but taken as 0.1 eV. The transitions between bands are smeared by 0.1 eV, and their lifetimes, which would smooth peaks and dips, are left out.", "A reflectance is a flat surface's at normal incidence, and the colour is that of its mirror reflection in daylight. They and ε are means over polarisations. The film is free-standing and has that mean ε, and the sunlight is AM1.5G. The sphere is far smaller than the wavelength, and a value for a range is a mean over photon energy. The dip is the lowest clear local minimum from 390 to 750 nm, and its place is only rough.", "These are the figures of the magnetic order that is given, and can change much with that order. The plasma energy and colour can be far off if the moments are false.", "The remaining notes are on the crystal's structure and ground state.", "r²SCAN can give a metal moments that are too large, or that the real one lacks, and can choose the wrong order.", "r²SCAN puts the magnetic metals Cr, Fe and Co too low in energy beside many of their compounds, so this crystal's energy above the hull may be too high."], "caution": "Some of these results are doubtful; see the notes after them.", "structure": {"cell": {"a": 5.311, "c": 6.841}, "sites": [["Fe", "9d", 0.5, 0, 0.5], ["Ga", "3b", 0, 0, 0.5], ["N", "3a", 0, 0, 0]], "relaxed_in": "r²SCAN", "starting_structure": "a calculated one from the Materials Project"}, "values": {"unscreened_plasma_energy_of_free_electrons_eV": null, "polarisation_of_plasmon_and_onset": "none, as they are those of the mean ε", "lowest_plasmon_eV": null, "interband_onset_eV": null, "reflectance_percent": {"450 nm": 44, "550 nm": 44, "633 nm": 48, "650 nm": 49}, "permittivity_at_633_nm": {"ε1": 4.3, "ε2": 18}, "dip_in_reflectance": {"wavelength_nm": 520, "reflectance_percent": 43}, "interband_ε2": {"0.5 eV": 56, "0.75 eV": 48, "1 eV": 31, "1.25 eV": 25, "1.5 eV": 21, "2 eV": 17, "3 eV": 19, "5 eV": 10}, "colour_CIELAB": {"L*": 72, "a*": 3, "b*": 0, "C*": 3}, "sunlight_absorbed_by_an_opaque_piece_percent": 49, "daylight_through_a_10_nm_film_percent": 29, "width_of_hyperbolic_range_eV": 0.0, "absorption_of_a_small_sphere_in_water_um2_per_um3": {"400 to 700 nm": 12, "700 to 1350 nm": 5.5}, "mean_interband_ε2_from_800_to_2500_nm": 35}, "ground_state": {"method": "r²SCAN", "program": "dft", "energy_above_hull_meV_per_atom": 175, "magnetic_order": "antiferromagnetic"}, "notes_on_the_results": {"notes": ["In this method it is a semimetal, whose few free carriers depend on how the Fermi level is smeared. Their plasma energy comes out about 1.4 eV (1.6 across c and 0.8 along c), which is too rough to count as a value, and the plasmon gets none either.", "Up to 8 eV, the mean ε₂ of the transitions between bands has a local peak of 19 at 3.0 eV. It is already over 1 at 0.3 eV, the lowest energy that is looked at, so no onset is given.", "At 633 nm, depending on the polarisation, it reflects 47% across c and 51% along c, a contrast of 4 points.", "The absorption of a small sphere of it in water has no strong, clear peak between 0.5 and 5 eV, but rises to 52 μm² per μm³ by 5 eV. The sphere's plasmon needs ε₁ near −3.5 and a small ε₂.", "From 3.52 eV to 4.18 eV, ε₁ is negative for one polarisation and positive for another, and that is the widest of several such stretches. But to count as hyperbolic it has to be larger in size than ε₂ in both, and no such range is 0.05 eV wide. Within that stretch it comes nearest at 3.60 eV, where ε is 0.93 + 15i across c and −0.93 + 16i along c.", "The remaining notes are on the crystal's structure and ground state.", "The crystal's relaxation began in space group Pm-3m with 5 atoms in the primitive cell, and didn't keep that symmetry.", "Against the structure on which the magnetic orders were first compared, the lowest one's relaxation strains the crystal by up to 4.2%.", "The ground state's bands, in r²SCAN, touch or overlap only slightly, and that functional can close a real gap."]}, "run_times": {"this_property": ["r²SCAN single point with independent-particle optics (10 atoms, 9×9×9 k-mesh, 134 bands, k·p interpolation between the k-points, spin-polarised): 46 s on 16 vCPUs (AMD EPYC)."]}}